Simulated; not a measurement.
{"series": "Core levels after adsorption of compounds of Al on bare amorphous InGaZnO₄", "what_changes": "the ligands", "about": "These values are gathered from the members' own records, and the series may have further members that aren't given here. A pair of members is compared in the methods that have both. The methods disagree on it if two put it in opposite orders, each by more than any stated margin, and it's otherwise too close to tell if one is within that margin. Signs are counted likewise. A percentage is null where the mean size is within the margin. Agreement between methods doesn't show that they're right.", "quantities": [{"quantity": "Al 2p3/2 binding energy from the clean face's vacuum level, in eV", "methods_and_checks": ["Plane-wave PAW DFT in VASP 6.6.1, as the difference of total energies with and without a core hole, corrected on a surface for the hole's periodic images. Each functional takes the same structure, which r²SCAN+rVV10 in our DFT code relaxed, mostly from a learned potential's proposal. Each element's binding energies are tied to one measured line, so the functionals' agreement on their size shows little, and it's their changes between members that test them. The runs have a frozen core, and on our test molecules r²SCAN's 2p shifts of Al, Si, P and S were on average 6 to 7% larger than all-electron PySCF's, by up to 0.6 eV, and some metals' were off by as large a share or more. A small shift whose initial- and final-state parts nearly cancel can be off by a larger one. A member with unlike atoms of an element gives the sort that its note names. Unless the quantity names an element, that atom can be of another element from one member to the next, as the one that binds comes first. Outside metals each face has its own zero, its vacuum level, so a change of binding energy between faces includes that of their potentials, and spectra wouldn't show it as it stands. Members can differ in their site and coverage, and their own records have the known errors."], "members": [{"member": "AlCl3", "note": "2p3/2 of Al in AlCl3, bonded to 3 Cl, and to 2 O of the surface; its sort is unchecked against measurements", "r²SCAN": 80.74, "HSE06": 80.73, "PBEsol": 80.41}, {"member": "AlMe2Cl", "note": "2p3/2 of Al in AlMe2Cl, bonded to 2 C and Cl, and to O of the surface; its sort is unchecked against measurements", "r²SCAN": 79.14, "HSE06": 79.15, "PBEsol": 78.98}, {"member": "AlMe3", "note": "2p3/2 of Al in AlMe3, bonded to 3 C, and to O of the surface; its sort is unchecked against measurements", "r²SCAN": 78.79, "HSE06": 78.75, "PBEsol": 78.67}, {"member": "AlMe2(OiPr)", "note": "2p3/2 of Al in AlMe2(OiPr), bonded to O and 2 C, and to O of the surface; its sort is unchecked against measurements", "r²SCAN": 78.57, "HSE06": 78.54, "PBEsol": 78.43}, {"member": "AlEt3", "note": "2p3/2 of Al in AlEt3, bonded to 3 C, and to O of the surface; its sort is unchecked against measurements", "r²SCAN": 78.7, "HSE06": 78.69, "PBEsol": 78.54}], "agreement": {"margin": 0.1, "all methods": {"on_each_member's_sign": {"agree": 5, "disagree": 0}, "on_each_pair's_order": {"agree": 9, "disagree": 0, "too_close_to_tell": 1}}, "HSE06 against r²SCAN": {"on_each_member's_sign": {"agree": 5, "disagree": 0}, "on_each_pair's_order": {"agree": 9, "disagree": 0, "too_close_to_tell": 1}, "mean_difference": -0.016, "mean_absolute_difference_as_percent_of_the_mean_size": 0.0, "mean_absolute_difference_in_changes_between_members_as_percent_of_their_mean_size": 2.5}, "PBEsol against r²SCAN": {"on_each_member's_sign": {"agree": 5, "disagree": 0}, "on_each_pair's_order": {"agree": 9, "disagree": 0, "too_close_to_tell": 1}, "mean_difference": -0.182, "mean_absolute_difference_as_percent_of_the_mean_size": 0.2, "mean_absolute_difference_in_changes_between_members_as_percent_of_their_mean_size": 9.2}}}, {"quantity": "shift of the named atom's line from the free molecule's, in eV", "methods_and_checks": ["Plane-wave PAW DFT in VASP 6.6.1, as the difference of total energies with and without a core hole, corrected on a surface for the hole's periodic images. Each functional takes the same structure, which r²SCAN+rVV10 in our DFT code relaxed, mostly from a learned potential's proposal. Each element's binding energies are tied to one measured line, so the functionals' agreement on their size shows little, and it's their changes between members that test them. The runs have a frozen core, and on our test molecules r²SCAN's 2p shifts of Al, Si, P and S were on average 6 to 7% larger than all-electron PySCF's, by up to 0.6 eV, and some metals' were off by as large a share or more. A small shift whose initial- and final-state parts nearly cancel can be off by a larger one. A member with unlike atoms of an element gives the sort that its note names. Unless the quantity names an element, that atom can be of another element from one member to the next, as the one that binds comes first. Outside metals each face has its own zero, its vacuum level, so a change of binding energy between faces includes that of their potentials, and spectra wouldn't show it as it stands. Members can differ in their site and coverage, and their own records have the known errors."], "members": [{"member": "AlCl3", "note": "2p3/2 of Al in AlCl3, bonded to 3 Cl, and to 2 O of the surface; counted from free AlCl3's Al bonded to 3 Cl; its sort is unchecked against measurements", "r²SCAN": -1.9, "HSE06": -1.91, "PBEsol": -1.99}, {"member": "AlMe2Cl", "note": "2p3/2 of Al in AlMe2Cl, bonded to 2 C and Cl, and to O of the surface; counted from free AlMe2Cl's Al bonded to 2 C and Cl; its sort is unchecked against measurements", "r²SCAN": -1.31, "HSE06": -1.28, "PBEsol": -1.39}, {"member": "AlMe3", "note": "2p3/2 of Al in AlMe3, bonded to 3 C, and to O of the surface; counted from free AlMe3's Al bonded to 3 C; its sort is unchecked against measurements", "r²SCAN": -0.55, "HSE06": -0.55, "PBEsol": -0.65}, {"member": "AlMe2(OiPr)", "note": "2p3/2 of Al in AlMe2(OiPr), bonded to O and 2 C, and to O of the surface; counted from free AlMe2(OiPr)'s Al bonded to O and 2 C; its sort is unchecked against measurements", "r²SCAN": -0.87, "HSE06": -0.89, "PBEsol": -0.95}, {"member": "AlEt3", "note": "2p3/2 of Al in AlEt3, bonded to 3 C, and to O of the surface; counted from free AlEt3's Al bonded to 3 C; its sort is unchecked against measurements", "r²SCAN": -0.2, "HSE06": -0.19, "PBEsol": -0.34}], "agreement": {"margin": 0.1, "all methods": {"on_each_member's_sign": {"agree": 5, "disagree": 0}, "on_each_pair's_order": {"agree": 10, "disagree": 0}}, "HSE06 against r²SCAN": {"on_each_member's_sign": {"agree": 5, "disagree": 0}, "on_each_pair's_order": {"agree": 10, "disagree": 0}, "mean_difference": 0.002, "mean_absolute_difference_as_percent_of_the_mean_size": 1.4, "mean_absolute_difference_in_changes_between_members_as_percent_of_their_mean_size": 2.9}, "PBEsol against r²SCAN": {"on_each_member's_sign": {"agree": 5, "disagree": 0}, "on_each_pair's_order": {"agree": 10, "disagree": 0}, "mean_difference": -0.098, "mean_absolute_difference_as_percent_of_the_mean_size": 10.1, "mean_absolute_difference_in_changes_between_members_as_percent_of_their_mean_size": 3.4}}}, {"quantity": "Cl 2p3/2 binding energy from the clean face's vacuum level, in eV", "methods_and_checks": ["Plane-wave PAW DFT in VASP 6.6.1, as the difference of total energies with and without a core hole, corrected on a surface for the hole's periodic images. Each functional takes the same structure, which r²SCAN+rVV10 in our DFT code relaxed, mostly from a learned potential's proposal. Each element's binding energies are tied to one measured line, so the functionals' agreement on their size shows little, and it's their changes between members that test them. The runs have a frozen core, and on our test molecules r²SCAN's 2p shifts of Al, Si, P and S were on average 6 to 7% larger than all-electron PySCF's, by up to 0.6 eV, and some metals' were off by as large a share or more. A small shift whose initial- and final-state parts nearly cancel can be off by a larger one. A member with unlike atoms of an element gives the sort that its note names. Unless the quantity names an element, that atom can be of another element from one member to the next, as the one that binds comes first. Outside metals each face has its own zero, its vacuum level, so a change of binding energy between faces includes that of their potentials, and spectra wouldn't show it as it stands. Members can differ in their site and coverage, and their own records have the known errors."], "members": [{"member": "AlCl3", "note": "2p3/2 of Cl in AlCl3, bonded to Al, and to Zn of the surface; its sort is unchecked against measurements", "r²SCAN": 204.58, "HSE06": 204.6, "PBEsol": 204.56}, {"member": "AlMe2Cl", "note": "2p3/2 of Cl in AlMe2Cl, bonded to Al, and to Zn of the surface; its sort is unchecked against measurements", "r²SCAN": 205.2, "HSE06": 205.23, "PBEsol": 205.12}], "agreement": {"margin": 0.1, "all methods": {"on_each_member's_sign": {"agree": 2, "disagree": 0}, "on_each_pair's_order": {"agree": 1, "disagree": 0}}, "HSE06 against r²SCAN": {"on_each_member's_sign": {"agree": 2, "disagree": 0}, "on_each_pair's_order": {"agree": 1, "disagree": 0}, "mean_difference": 0.025, "mean_absolute_difference_as_percent_of_the_mean_size": 0.0, "mean_absolute_difference_in_changes_between_members_as_percent_of_their_mean_size": 1.6}, "PBEsol against r²SCAN": {"on_each_member's_sign": {"agree": 2, "disagree": 0}, "on_each_pair's_order": {"agree": 1, "disagree": 0}, "mean_difference": -0.05, "mean_absolute_difference_as_percent_of_the_mean_size": 0.0, "mean_absolute_difference_in_changes_between_members_as_percent_of_their_mean_size": 9.7}}}, {"quantity": "shift from the substrate's own line, of a surface atom that the species has changed, in eV", "methods_and_checks": ["Plane-wave PAW DFT in VASP 6.6.1, as the difference of total energies with and without a core hole, corrected on a surface for the hole's periodic images. Each functional takes the same structure, which r²SCAN+rVV10 in our DFT code relaxed, mostly from a learned potential's proposal. Each element's binding energies are tied to one measured line, so the functionals' agreement on their size shows little, and it's their changes between members that test them. The runs have a frozen core, and on our test molecules r²SCAN's 2p shifts of Al, Si, P and S were on average 6 to 7% larger than all-electron PySCF's, by up to 0.6 eV, and some metals' were off by as large a share or more. A small shift whose initial- and final-state parts nearly cancel can be off by a larger one. A member with unlike atoms of an element gives the sort that its note names. Unless the quantity names an element, that atom can be of another element from one member to the next, as the one that binds comes first. Outside metals each face has its own zero, its vacuum level, so a change of binding energy between faces includes that of their potentials, and spectra wouldn't show it as it stands. Members can differ in their site and coverage, and their own records have the known errors."], "members": [{"member": "AlCl3", "note": "2p3/2 of surface Zn bonded to 3 O, and to Cl of the species; its sort is unchecked against measurements", "r²SCAN": 0.53, "HSE06": 0.53, "PBEsol": 0.52}, {"member": "AlMe2Cl", "note": "2p3/2 of surface Zn bonded to 3 O, and to Cl of the species; its sort is unchecked against measurements", "r²SCAN": 0.36, "HSE06": 0.36, "PBEsol": 0.37}, {"member": "AlMe3", "note": "3d5/2 of surface In bonded to 4 O, and to C of the species; its sort is unchecked against measurements", "r²SCAN": -0.01, "HSE06": -0.06, "PBEsol": 0.03}, {"member": "AlMe2(OiPr)", "note": "2p3/2 of surface Zn bonded to 3 O, and to O of the species; its sort is unchecked against measurements", "r²SCAN": 0.09, "HSE06": 0.08, "PBEsol": 0.1}, {"member": "AlEt3", "note": "1s of surface O bonded to 3 Zn, and to Al of the species; its sort is unchecked against measurements", "r²SCAN": 0.62, "HSE06": 0.57, "PBEsol": 0.61}], "agreement": {"margin": 0.1, "all methods": {"on_each_member's_sign": {"agree": 3, "disagree": 0, "too_close_to_tell": 2}, "on_each_pair's_order": {"agree": 8, "disagree": 0, "too_close_to_tell": 2}}, "HSE06 against r²SCAN": {"on_each_member's_sign": {"agree": 3, "disagree": 0, "too_close_to_tell": 2}, "on_each_pair's_order": {"agree": 8, "disagree": 0, "too_close_to_tell": 2}, "mean_difference": -0.022, "mean_absolute_difference_as_percent_of_the_mean_size": 6.8, "mean_absolute_difference_in_changes_between_members_as_percent_of_their_mean_size": 8.8}, "PBEsol against r²SCAN": {"on_each_member's_sign": {"agree": 3, "disagree": 0, "too_close_to_tell": 2}, "on_each_pair's_order": {"agree": 8, "disagree": 0, "too_close_to_tell": 2}, "mean_difference": 0.008, "mean_absolute_difference_as_percent_of_the_mean_size": 5.0, "mean_absolute_difference_in_changes_between_members_as_percent_of_their_mean_size": 7.1}}}, {"quantity": "C 1s binding energy from the clean face's vacuum level, in eV", "methods_and_checks": ["Plane-wave PAW DFT in VASP 6.6.1, as the difference of total energies with and without a core hole, corrected on a surface for the hole's periodic images. Each functional takes the same structure, which r²SCAN+rVV10 in our DFT code relaxed, mostly from a learned potential's proposal. Each element's binding energies are tied to one measured line, so the functionals' agreement on their size shows little, and it's their changes between members that test them. The runs have a frozen core, and on our test molecules r²SCAN's 2p shifts of Al, Si, P and S were on average 6 to 7% larger than all-electron PySCF's, by up to 0.6 eV, and some metals' were off by as large a share or more. A small shift whose initial- and final-state parts nearly cancel can be off by a larger one. A member with unlike atoms of an element gives the sort that its note names. Unless the quantity names an element, that atom can be of another element from one member to the next, as the one that binds comes first. Outside metals each face has its own zero, its vacuum level, so a change of binding energy between faces includes that of their potentials, and spectra wouldn't show it as it stands. Members can differ in their site and coverage, and their own records have the known errors."], "members": [{"member": "AlMe2Cl", "note": "1s of C in AlMe2Cl, bonded to 3 H and Al; its sort is unchecked against measurements", "r²SCAN": 289.0, "HSE06": 289.08, "PBEsol": 289.04}, {"member": "AlMe3", "note": "1s of C in AlMe3, bonded to 3 H and Al, and to In of the surface; its sort is unchecked against measurements", "r²SCAN": 289.56, "HSE06": 289.63, "PBEsol": 289.6}, {"member": "AlMe2(OiPr)", "note": "1s of C in AlMe2(OiPr), bonded to H, O and 2 C; its sort is unchecked against measurements", "r²SCAN": 292.03, "HSE06": 292.12, "PBEsol": 291.97}, {"member": "AlEt3", "note": "1s of C in AlEt3, bonded to 2 H, C and Al, and to Zn of the surface; its sort is unchecked against measurements", "r²SCAN": 290.18, "HSE06": 290.24, "PBEsol": 290.21}], "agreement": {"margin": 0.1, "all methods": {"on_each_member's_sign": {"agree": 4, "disagree": 0}, "on_each_pair's_order": {"agree": 6, "disagree": 0}}, "HSE06 against r²SCAN": {"on_each_member's_sign": {"agree": 4, "disagree": 0}, "on_each_pair's_order": {"agree": 6, "disagree": 0}, "mean_difference": 0.075, "mean_absolute_difference_as_percent_of_the_mean_size": 0.0, "mean_absolute_difference_in_changes_between_members_as_percent_of_their_mean_size": 1.0}, "PBEsol against r²SCAN": {"on_each_member's_sign": {"agree": 4, "disagree": 0}, "on_each_pair's_order": {"agree": 6, "disagree": 0}, "mean_difference": 0.0125, "mean_absolute_difference_as_percent_of_the_mean_size": 0.0, "mean_absolute_difference_in_changes_between_members_as_percent_of_their_mean_size": 3.2}}}]}